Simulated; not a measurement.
{"formula": "Ag10Si3S11", "space_group": "P-1", "property": "point defect", "of": {"defect": "interstitial H"}, "method": {"name": "r²SCAN supercell at one k-point, searched from several starting structures in PBEsol, corrected for its size, and set against HSE06's band edges", "program": "VASP 6.6.1, with our DFT code for the band edges and the permittivity, and pydefect 0.10.1 for the correction", "known_error": "Hydrogen's levels were 0.07 eV from measured ones on average in eight semiconductors; formation energies were 0.5 eV off for Schottky and Frenkel pairs, nearly all in halides, and a like calculation of neutral oxygen vacancies was 0.8 eV off."}, "notes": ["Charges from +1 to −1 were calculated, in a supercell of 96 atoms whose images lie 12.8 Å apart. There, at one mean-value k-point, away from Γ, VASP relaxed twelve defect structures with PBEsol, and then, with r²SCAN, the best at each charge that the defect held. A relaxation stops, often at its first step in the second functional, once it is predicted to gain under 4 meV more in the first or 8 meV in the second, and that gain is counted. One that runs out of steps may have up to 50 meV left. The size correction (after Kumagai and Oba) uses a static permittivity of 11.3 to 14.7 by axis.", "H₂ is taken as no richer than at 1000 K and 1 bar, and all else is at 0 K. Steam and hydrogen's other gaseous compounds are counted only as solids at 0 K, so in a crystal that hydrogen reduces easily the true formation energy is higher.", "Only its likeliest places were calculated, so a lower one may have been missed. Only the nearest neighbours are listed, so longer bonds may be left out.", "The remaining notes are on the crystal's structure and ground state.", "r²SCAN puts Cu's and Ag's filled d levels too high, so such a compound's gap is typically 0.6 to 1.1 eV too narrow, and can close."], "caution": "The crystal's structure or ground state is in some doubt; see the notes after the results.", "structure": {"cell": {"a": 6.433, "b": 12.389, "c": 13.569, "alpha": 68.7, "beta": 80.06, "gamma": 79.15}, "sites": [["Ag", "2i", 0.0087, 0.2668, 0.3129], ["Ag", "2i", 0.0588, 0.687, 0.4706], ["Ag", "2i", 0.1143, 0.9625, 0.6534], ["Ag", "2i", 0.2051, 0.5852, 0.0357], ["Ag", "2i", 0.2349, 0.4007, 0.8316], ["Ag", "2i", 0.2864, 0.8375, 0.1225], ["Ag", "2i", 0.2851, 0.3615, 0.6297], ["Ag", "2i", 0.3278, 0.0234, 0.9009], ["Ag", "2i", 0.3916, 0.9674, 0.2989], ["Ag", "2i", 0.3367, 0.7308, 0.8108], ["Si", "2i", 0.1938, 0.1793, 0.0639], ["Si", "2i", 0.3024, 0.5137, 0.3021], ["Si", "2i", 0.4845, 0.2094, 0.4604], ["S", "2i", 0.0168, 0.5258, 0.6647], ["S", "2i", 0.0312, 0.3285, 0.1049], ["S", "2i", 0.1053, 0.0175, 0.1782], ["S", "2i", 0.1111, 0.2021, 0.911], ["S", "2i", 0.1945, 0.8639, 0.5141], ["S", "2i", 0.285, 0.1564, 0.609], ["S", "2i", 0.3232, 0.6796, 0.3084], ["S", "2i", 0.3954, 0.1718, 0.3365], ["S", "2i", 0.4704, 0.4962, 0.1577], ["S", "2i", 0.4705, 0.8186, 0.9456], ["S", "2i", 0.4819, 0.3963, 0.4295]], "relaxed_in": "r²SCAN", "starting_structure": "a calculated one from the Materials Project"}, "values": {"host_band_gap_eV": 2.01, "stable_charges": [1, -1], "transition_levels": [{"charges": "+1/-1", "above_valence_band_eV": 1.23, "below_conduction_band_eV": 0.78}], "formation_energy_with_fermi_level_at_valence_band_top_eV": {"+1": 0.44, "-1": 2.9}, "formation_energy_with_fermi_level_in_mid_gap_eV": 1.44, "growth_for_these_energies": {"favours_the_defect": "most", "chemical_potentials_from_elements_at_0_K_eV": {"H": -0.71}, "in_equilibrium_with": ["H₂ gas at 1000 K and 1 bar"]}}, "ground_state": {"method": "r²SCAN", "program": "our DFT code", "energy_above_hull_meV_per_atom": 0, "magnetic_order": "none"}, "notes_on_the_results": {"notes": ["Aligned by the mean electrostatic potential, HSE06's valence-band top lies 0.48 eV below r²SCAN's, and its conduction-band bottom 0.15 eV above r²SCAN's, whose gap is 1.38 eV with the supercell's settings. Unless it is said below, a deep level stays put while those edges move, so its depth changes by that edge's shift.", "The level (+1/−1) takes more than one electron at once (negative U), and there the charge 0 lies 0.75 eV higher by a hydrogen-like estimate.", "At a charge of +1, it has 1 S at 1.35 Å, and 2 Ag atoms have moved 1.0 to 1.1 Å away from it. At a charge of −1, it has 1 Si at 1.48 Å, and one Si atom has moved 1.0 Å towards it.", "The remaining notes are on the crystal's structure and ground state.", "The crystal's relaxation moved far from the starting structure."]}, "run_times": {"this_property": ["Our DFT code, r²SCAN single point (48 atoms, 12 k-points): 7 s on 16 vCPUs (AMD EPYC).", "Our DFT code, HSE06 single point with band energies (48 atoms, 6 k-points, bands at 1 k-point): 4.8 min on 32 vCPUs (Intel Xeon).", "Our DFT code, r²SCAN single point with band energies (48 atoms, 30 k-points, bands at 4 k-points): 61 s on 16 vCPUs (Intel Xeon).", "Our DFT code, r²SCAN DFPT Γ-point phonons, permittivity and Born charges with their ground state (48 atoms, 24 k-points, further k-points of its own for the field's response): 38 min on 16 vCPUs (Intel Xeon).", "Our DFT code, r²SCAN DFPT Γ-point phonons with their ground state (48 atoms, 72 k-points): 70 min on 16 vCPUs (Intel Xeon).", "pydefect, finite-size charge corrections, 12 runs: 2 to 4 s each on 4 vCPUs, summing to 33 s.", "Its runs, timed or not, include those on the perfect crystal, and any on an element, but not those behind its hull of competing phases."]}}